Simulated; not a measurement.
{"property": "adsorption energy", "adsorbate": "CoCp2", "adsorbate_name": "bis(cyclopentadienyl)cobalt", "adsorbate_formula": "C10H10Co", "surface": "bare anatase TiO₂(101)", "series": ["Adsorption of compounds of Co on bare anatase TiO₂(101), changing the ligands", "Adsorption of the compounds MCp2 on bare anatase TiO₂(101), changing the central atom M", "Adsorption of CoCp2 on bare oxides, changing the oxide"], "definition": "The energy of the slab with one adsorbate, less those of the relaxed clean slab and the free adsorbate, so that a negative one means binding. It has no zero-point, thermal or spin–orbit term.", "method": "Plane-wave PAW DFT, with a dipole correction and Gaussian smearing of 0.01 eV, extrapolated to none. r²SCAN+rVV10 relaxed the slabs at a cutoff of 570 eV with the Γ point. rev-vdW-DF2, RPBE-D3 and HSE06-D3 are self-consistent single points on those structures, at 510 eV. D3 is the dftd3 library's, with zero damping for RPBE and Becke–Johnson damping for HSE06. The free adsorbate is in a box, at Γ, relaxed from a conformer that the learned potential OrbMol chose. The DFT code's cutoffs are the middle of a smooth edge, and its single points have its search for lower electronic states. Its runs with the adsorbate are spin-polarised, with the total moment held. This state may have a partly filled band, so it and the clean slab also had single points with a Γ-centred 3×3 mesh. Those move its energy in r²SCAN+rVV10 only by 0.04 eV (3% of the first value), and the first mesh's values are kept.", "slab": "The slab was cut from the bulk crystal, with 4 corrugated layers, of which the lowest is held. Its back is bare and relaxed. Its cell has 96 O and 48 Ti, and one adsorbate on one side, which is 0.86 per nm².", "search": "The learned potential PET-MAD with D3 and another learned potential proposed poses from 240 starts and 48 further moves. DFT took a few steps in 14 trials, and went on to relax 3. The search was for the whole molecule, and didn't look for its reactions, whose products may lie much lower. A further search with PET-MAD, from 80 more starts, let the molecule's ligands slip on its metal, and DFT's trials include its best whole poses. Starts were put in contact, so a barrier may lie between the gas and a structure here.", "known_errors": "Against 25 measured energies of small molecules on bare MgO, TiO₂ and ZnO, r²SCAN+rVV10 passed our check. It missed them by 0.12 eV on average (20% of their mean), always binding too strongly, and changes between like cases by 0.08 eV (23%). The other methods' errors in the energies were 9% in rev-vdW-DF2, 17% in RPBE-D3, 24% in HSE06-D3 and 19% in ωB97M-V. None of those adsorbates had Co, so this case counts as unchecked. In 76 adsorptions of molecules on silicon and, less often, its oxide and nitride, mostly weak ones, the mean differences from our values corrected to CCSD(T) were 8% (0.05 eV) for r²SCAN+rVV10, 10% for rev-vdW-DF2, 12% for ωB97M-V, 15% for RPBE-D3 and 17% for HSE06-D3. In 70 random cases, two searches that were at least as thorough as this one differed by over 0.05 eV in five (by up to 1.2 eV, or about 50%), and in a sixth only one of them found a minimum with the molecule whole. So a lower structure is missed in a few per cent or more. In 25 cases, 1.3 to 2 times the area moved the energy by 0.02 eV on average (1%), and 0.19 at most. In 27 cases on nine crystalline faces, a slab half as thick again moved it by 0.01 eV on average (1%) and 0.08 at most, but on rutile TiO₂(110) the thickness moved it by up to 0.3 eV (12%).", "doubts": ["Some of these results are doubtful; see the notes after them."], "adsorption_energy_eV": {"r²SCAN+rVV10": -1.17, "rev-vdW-DF2": -1.24, "RPBE-D3": -1.34, "HSE06-D3": -0.83}, "agreement": "The 4 functionals agree on the sign. They span 0.51 eV, or 44% of r²SCAN+rVV10's value.", "log10_of_the_desorption_rate_per_s": {"about": "Only an estimate, which takes the binding energy for the barrier. Its prefactor of 1e16 per second is assumed, and could be off by two or three powers of ten. Each 0.1 eV of error in the energy is about another, and r²SCAN+rVV10 mostly binds too strongly, so the true rate is probably higher, and may lie outside the range. A reaction may come first.", "150 °C": {"r²SCAN+rVV10": 2, "range_over_the_functionals": [0, 6]}, "300 °C": {"r²SCAN+rVV10": 6, "range_over_the_functionals": [4, 9]}}, "in_r²SCAN+rVV10": {"geometry": {"about": "A bond here is a distance within 0.4 Å of the sum of two covalent radii, or 0.3 Å with H.", "binding": "No atom of it is within bonding distance of the surface, and it has no ordinary hydrogen bond.", "pair_that_comes_nearest_to_a_bond_ang": {"adsorbate H to surface Ti": 3.09}, "height_of_its_lowest_C_over_the_outermost_O_ang": 2.45, "its_most_changed_bonds_free_and_adsorbed_ang": {"Co–C": [[2.123, 2.029], [2.123, 2.03], [2.092, 2.032], [2.091, 2.032]], "C–C": [[1.405, 1.43], [1.405, 1.43], [1.442, 1.424], [1.442, 1.424]]}, "largest_move_in_the_slab_but_for_H_ang": {"O": 0.06}, "shortest_distance_to_its_periodic_images_ang": 5.9}, "parts_of_the_energy_eV": {"straining_the_slab": 0.21, "straining_the_adsorbate": 0.11, "between_its_periodic_images_without_the_slab": 0.0, "joining_the_two_in_those_shapes": -1.49}, "rVV10's_term_within_the_whole_eV": -0.44, "bader_charges_e": {"net_on_the_adsorbate's_atoms": 0.59}, "dipole_of_the_free_adsorbate_debye": 0.04, "shift_of_the_vacuum_level_on_adsorption_eV": -2.39, "moments_muB": {"free_adsorbate": 1.0, "clean_slab": 0.0, "slab_with_the_adsorbate": 1.0, "of_which_on_the_adsorbate_by_hirshfeld": 0.35, "largest_on_an_atom_of_the_slab": {"Ti": 0.03}}, "other_relaxed_structures": [{"binding": "No atom of it is within bonding distance of the surface, and it has no ordinary hydrogen bond.", "energy_from_the_same_zero_eV": -1.14}], "structure": {"about": "In Å, from the slab's nearest atom, with z along the outward normal.", "cell_ang": [[11.325, 0.0, 0.0], [0.0, 10.247, 0.0], [0.0, 0.0, 34.0]], "adsorbate": ["Co -1.84 2.95 3.45", "C -3.47 1.80 3.83", "C -3.51 2.23 2.47", "C -3.52 3.65 2.47", "C -3.48 4.09 3.83", "C -3.48 2.94 4.67", "H -3.42 0.77 4.16", "H -3.50 1.58 1.61", "H -3.50 4.29 1.60", "H -3.44 5.12 4.15", "H -3.44 2.95 5.75", "C -0.18 2.24 2.46", "C -0.18 3.66 2.45", "C -0.21 4.10 3.81", "C -0.19 2.96 4.66", "C -0.21 1.81 3.82", "H -0.20 1.58 1.60", "H -0.21 4.30 1.58", "H -0.25 5.13 4.13", "H -0.22 2.96 5.74", "H -0.25 0.78 4.15"], "nearest_atoms_of_the_slab": ["O 0.00 0.00 0.00", "O -3.76 0.00 0.00", "O -1.88 5.10 -0.01", "O 0.01 3.01 -0.66", "O -3.76 3.01 -0.66", "O 1.88 5.11 0.01", "O -5.63 5.11 0.01", "Ti 0.01 1.17 -1.46", "Ti -1.88 3.51 -0.91", "Ti -3.77 1.17 -1.46", "Ti 1.90 3.52 -0.88", "Ti -5.66 3.52 -0.88", "O -1.88 1.55 -1.40", "O 1.90 1.55 -1.39", "O -5.65 1.55 -1.39", "O 0.01 6.68 -1.39", "O -3.76 6.68 -1.39"]}}, "orbital_levels_from_the_vacuum_eV": {"about": "A thin slab's edges differ from a thick crystal's, and may be those of either face. An empty level within 1.2 eV of the vacuum is left out.", "r²SCAN+rVV10": {"clean_slab_over_the_whole_zone": {"highest_filled": -7.73, "lowest_empty": -4.96}, "free_adsorbate": {"highest_filled": -3.04, "lowest_empty": -2.17}, "clean_slab_on_the_mesh": {"highest_filled": -7.85, "lowest_empty": -4.96}, "with_the_adsorbate_on_the_mesh": {"highest_filled": -2.69, "lowest_empty": -2.66, "shares_of_those_on_the_adsorbate": [0.34, 0.64]}}, "HSE06": {"clean_slab_over_the_whole_zone": {"highest_filled": -8.46, "lowest_empty": -4.55}, "free_adsorbate": {"highest_filled": -3.93, "lowest_empty": -1.5}, "clean_slab_on_the_mesh": {"highest_filled": -8.58, "lowest_empty": -4.55}, "with_the_adsorbate_on_the_mesh": {"highest_filled": -2.92, "lowest_empty": -2.89, "shares_of_those_on_the_adsorbate": [0.48, 0.5]}}}, "notes_on_the_results": {"doubts": ["In HSE06, the DFT code gave the warning gap_may_close for the slab with the adsorbate.", "With the adsorbate the slab has little or no gap in r²SCAN+rVV10, so the energy may depend more than usual on the cell, the mesh and the functional."]}, "runs_below": "They are those on the slab with its adsorbate, and any that ran out of memory. The references' had like inputs, and are left out with their warnings. The first steps were stopped after six on purpose, which the DFT code can call a failure.", "run_times": ["relaxations with a learned potential, and not DFT (165 atoms): 47 s on one shared H100.", "search for poses with the learned potential PET-MAD-S 1.6.0 and D3, 2 runs (165 atoms): 2,472 to 2,902 s each on 16 vCPUs (AMD EPYC).", "r²SCAN+rVV10 first steps from several poses in the DFT code, 4 runs (165 atoms): 880 to 1,922 s each on 8 vCPUs (AMD EPYC).", "r²SCAN+rVV10 relaxation, 2 runs (165 atoms): 284 to 948 s each on 8 vCPUs (AMD EPYC).", "run in the DFT code that needed more memory, 2 runs: 780 to 1,753 s each on 8 vCPUs (AMD EPYC).", "r²SCAN+rVV10 relaxation (165 atoms): 645 s on 16 vCPUs (AMD EPYC).", "r²SCAN+rVV10 single point (165 atoms): 1,197 s on 16 vCPUs (Intel Xeon).", "r²SCAN+rVV10 single point (165 atoms): 724 s on 8 vCPUs (AMD EPYC).", "rev-vdW-DF2 and RPBE single points (165 atoms): 569 s on 8 vCPUs (AMD EPYC).", "HSE06 single point (165 atoms): 62 s on one H200.", "r²SCAN+rVV10 single point (165 atoms): 860 s on 32 vCPUs (AMD EPYC)."]}